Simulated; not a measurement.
{"formula": "Cu2BeGeTe4", "space_group": "I-4", "property": "Seebeck coefficient against doping and temperature", "of": {"carriers": "holes"}, "method": {"name": "Boltzmann equation at a constant relaxation time, on r²SCAN's bands with spin–orbit coupling and without rVV10", "program": "The DFT code and BoltzTraP2 26.3.1", "known_error": "In our tests on six undoped semimetals at 300 K, it had the wrong sign in four, and missed the measured coefficients by 9 to 177 μV/K. In later tests with the DFT code on ScAs and WSi₂, whose bands overlap by over 1 eV, it had the right signs, and missed their small coefficients by up to 7 μV/K. In our tests on 18 doped crystals with gaps under 1 eV in r²SCAN, it missed 76 measured coefficients by 24 μV/K in the median, and nine in ten by under 100."}, "notes": ["BoltzTraP2 interpolated the bands from 287 k-points that symmetry leaves distinct, and misses further points near the edges by about 2 meV.", "The undoped values hang on the gap, and the coefficient above all on the assumption that electrons and holes have the same relaxation time.", "Each mass is that of one parabolic band with as many holes and the same conductivity or Seebeck coefficient. Those are of the holes alone, and count the undoped crystal's own among them.", "The values without an axis are for grains of all orientations side by side.", "While one sign of carrier conducts, the coefficient depends on how the relaxation time changes with energy, and not on its length. The second set of values has scattering in proportion to the density of states, which in doped crystals missed measurements by more, nearly always falling short, and sometimes had the wrong sign.", "Doping only moves the Fermi level in the static crystal's bands, which is crude at 10²¹ per cm³. Phonon drag and polarons are left out, and whether the crystal can be so doped or so heated isn't calculated.", "The remaining notes are on the crystal's structure and ground state.", "r²SCAN+rVV10 puts Cu's and Ag's filled d levels too high, so such a compound's gap is typically 0.6 to 1.1 eV too narrow, and can close.", "With spin–orbit coupling a gap in r²SCAN+rVV10 is usually too narrow, so it needn't be nearer the real one than the gap without."], "caution": "Some of these results are doubtful; see the notes after them.", "values": {"net_doping_per_cm3": [1e+18, 1e+19, 1e+20, 1e+21], "seebeck_coefficient_microvolt_per_K": {"300 K": [-7, 157, 85, 33], "600 K": [-22, 33, 144, 65], "900 K": [-8, 12, 138, 94]}, "seebeck_coefficient_with_scattering_by_density_of_states_microvolt_per_K": {"300 K": [-74, 62, 42, 6], "600 K": [-54, -31, 63, 12], "900 K": [-29, -23, 37, 20]}, "seebeck_coefficient_by_axis_microvolt_per_K": {"a": {"300 K": [-10, 156, 85, 33], "600 K": [-28, 27, 143, 65], "900 K": [-18, 3, 135, 94]}, "c": {"300 K": [-1, 159, 86, 31], "600 K": [-9, 44, 145, 63], "900 K": [11, 31, 145, 94]}}, "conductivity_over_relaxation_time_1e18_per_ohm_m_s": {"300 K": [0.59, 0.89, 6.5, 46], "600 K": [2.4, 2.4, 6.3, 45], "900 K": [5.0, 5.0, 7.1, 43]}, "conductivity_over_relaxation_time_by_axis_1e18_per_ohm_m_s": {"a": {"300 K": [0.58, 0.87, 6.4, 45], "600 K": [2.4, 2.4, 6.1, 44], "900 K": [5.1, 5.0, 7.0, 42]}, "c": {"300 K": [0.6, 0.92, 6.8, 47], "600 K": [2.4, 2.4, 6.6, 46], "900 K": [5.0, 5.0, 7.4, 45]}}, "undoped_seebeck_coefficient_microvolt_per_K": {"300 K": -38, "600 K": -28, "900 K": -11}, "undoped_seebeck_coefficient_with_scattering_by_density_of_states_microvolt_per_K": {"300 K": -89, "600 K": -56, "900 K": -30}, "undoped_seebeck_coefficient_by_axis_microvolt_per_K": {"a": {"300 K": -41, "600 K": -34, "900 K": -20}, "c": {"300 K": -32, "600 K": -15, "900 K": 9}}, "undoped_conductivity_over_relaxation_time_1e18_per_ohm_m_s": {"300 K": 0.61, "600 K": 2.4, "900 K": 5.0}, "undoped_conductivity_over_relaxation_time_by_axis_1e18_per_ohm_m_s": {"a": {"300 K": 0.6, "600 K": 2.4, "900 K": 5.1}, "c": {"300 K": 0.62, "600 K": 2.4, "900 K": 5.0}}, "undoped_carriers_of_each_sign_per_cm3": {"300 K": 3.2e+18, "600 K": 1.5e+19, "900 K": 3.9e+19}, "fermi_level_below_the_valence_band_top_eV": {"300 K": [-0.02, 0.01, 0.12, 0.41], "600 K": [-0.03, -0.01, 0.1, 0.4], "900 K": [-0.03, -0.02, 0.07, 0.38]}, "conductivity_mass_in_electron_masses": {"300 K": [0.39, 0.39, 0.43, 0.61], "600 K": [0.43, 0.44, 0.47, 0.63], "900 K": [0.49, 0.49, 0.51, 0.65]}, "seebeck_mass_in_electron_masses": {"300 K": [0.58, 0.59, 0.65, 1.1], "600 K": [0.66, 0.66, 0.71, 1.1], "900 K": [0.76, 0.76, 0.8, 1.1]}, "highest_power_factor_over_relaxation_time_1e10_W_per_m_K2_s": {"300 K": 4.9, "600 K": 19, "900 K": 38}, "doping_at_that_power_factor_per_cm3": {"300 K": 9e+20, "600 K": 1e+21, "900 K": 1e+21}, "seebeck_coefficient_at_that_power_factor_microvolt_per_K": {"300 K": 35, "600 K": 65, "900 K": 94}, "with_a_coefficient_of_at_least_100_microvolt_per_K": {"highest_power_factor_over_relaxation_time_1e10_W_per_m_K2_s": {"300 K": 4.9, "600 K": 17, "900 K": 38}, "doping_at_that_power_factor_per_cm3": {"300 K": 6e+19, "600 K": 3e+20, "900 K": 8e+20}, "seebeck_coefficient_at_that_power_factor_microvolt_per_K": {"300 K": 113, "600 K": 101, "900 K": 101}}, "gap_of_these_bands_eV": 0.04}, "structure": {"cell": {"a": 5.898, "c": 11.605}, "sites": [["Cu", "2a", 0, 0, 0], ["Cu", "2c", 0, 0.5, 0.25], ["Be", "2b", 0, 0, 0.5], ["Ge", "2d", 0, 0.5, 0.75], ["Te", "8g", 0.2371, 0.2484, 0.3821]], "relaxed_in": "r²SCAN+rVV10", "starting_structure": "a calculated one, made by putting other elements into a structure from the Materials Project or the Crystallography Open Database and relaxing it with the learned potential PET-OMat"}, "ground_state": {"method": "r²SCAN+rVV10", "program": "dft", "energy_above_hull_meV_per_atom": 10, "magnetic_order": "none"}, "notes_on_the_results": {"notes": ["The undoped crystal's own electrons and holes change the coefficient by 10 μV/K or more up to 10¹⁹ per cm³ at 300 K, up to 10²⁰ at 600 K and up to 10²⁰ at 900 K, and the second set's often at heavier doping and lower temperature too. Those values, of which some even have their sign reversed, hang on the gap, and on giving electrons and holes the same relaxation time. r²SCAN usually makes a gap too narrow. HSE06 gives these bands a gap of 0.52 eV.", "The bands have a gap of 0.04 eV, against a gap of 0.19 eV without spin–orbit coupling. A narrow gap or an overlap can change much with the method, and these results with it.", "Within 0.3 eV of their top, the valence bands have maxima at Γ (one valley, shared by 2 bands).", "The highest power factor is sought among the dopings of 10¹⁷ to 10²¹ per cm³ that give the coefficient the carriers' own sign, and leave the Fermi level within 0.5 eV of the gap. At 600 and 900 K it is still rising at one of those limits. At 300, 600 and 900 K its coefficient is under 100 μV/K in size, so the carriers' own conduction of heat would leave a poor thermoelectric."]}, "run_times": {"this_property": ["r²SCAN single point, 2 runs (8 atoms): 9 s (200 k-points) and 14 s (4×4×4 k-mesh) on 4 vCPUs.", "r²SCAN single point with band energies (8 atoms, 128 k-points, bands at 97 k-points): 4 s on one H100 GPU.", "r²SCAN single point with band energies (8 atoms, 128 k-points, bands at 8 k-points): 7 s on 4 vCPUs (AMD EPYC 9R45).", "r²SCAN+SOC single point with band energies, 4 runs (8 atoms, 5×5×5 k-mesh): from 22 s (bands at 34 k-points) to 53 s (bands at 131 k-points) on 16 vCPUs (AMD EPYC), summing to 2.5 min.", "BoltzTraP2, band interpolation and Boltzmann transport (8 atoms, 8 bands, 287 irreducible k-points): 17 s on 4 vCPUs (AMD EPYC).", "BoltzTraP2, band interpolation and search for valleys (8 atoms, 8 bands, 287 irreducible k-points): 15 s on 4 vCPUs (AMD EPYC).", "Together these used 44 vCPU-minutes and 4 s of an H100."]}}